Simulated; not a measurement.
{"formula": "ScPdSb", "space_group": "F-43m", "property": "band gap under pressure", "method": {"name": "r²SCAN, from cells of slightly less and more volume with the shape and atoms relaxed, at 0 K", "program": "dft", "known_error": "In our tests of r²SCAN on nine mostly stiff crystals without moments, the gap's dE/d ln V was on average 1.0 eV from the measured one and its dE/dP 7 meV per GPa, though a soft crystal's error per GPa can be many times that."}, "notes": ["The slopes leave out spin–orbit coupling, which can change them."], "caution": "Some of these results are doubtful; see the notes after them.", "values": {"gap_slope_with_pressure_meV_per_GPa": 4.0, "gap_slope_with_log_volume_eV": -0.44, "least_direct_gap_slope_with_log_volume_eV": -2.13, "hydrostatic_bulk_modulus_GPa": 109}, "structure": {"cell": {"a": 6.342}, "sites": [["Sc", "4a", 0, 0, 0], ["Pd", "4c", 0.25, 0.25, 0.25], ["Sb", "4b", 0.5, 0.5, 0.5]], "relaxed_in": "r²SCAN", "starting_structure": "a calculated one from the Materials Project"}, "ground_state": {"method": "r²SCAN", "program": "dft", "energy_above_hull_meV_per_atom": 0, "band_gap_eV": 0.33, "band_gap_with_spin_orbit_eV": 0.27, "magnetic_order": "none"}, "notes_on_the_results": {"notes": ["With 1% less and more volume (steps of 0.01 in ln V), and the shape and atoms relaxed, the pressure changes by +1.11 and −1.06 GPa, which is a bulk modulus of 109 GPa.", "The r²SCAN gap changes by +4 meV when squeezed and by −4 meV when stretched, so dE/d ln V is −0.44 eV and dE/dP is 4.0 meV per GPa.", "The least direct gap changes by +21 meV when squeezed and by −21 meV when stretched, so its dE/d ln V is −2.13 eV and its dE/dP is 19.6 meV per GPa.", "A slope of under 1 eV in the volume is within the method's error, so even its sign is unsure.", "The remaining notes are on the crystal's structure and ground state.", "Without spin–orbit coupling, a narrow gap in r²SCAN of a compound of Sb, Te, Hg or Tl can be too wide as well as too narrow."]}, "run_times": {"this_property": ["r²SCAN relaxation in a fixed cell, 3 runs (3 atoms, 9×9×9 k-mesh, 1 step): 4 s each on 4 vCPUs (AMD EPYC), summing to 12 s.", "r²SCAN single point with band energies, 3 runs (3 atoms, 7×7×7 k-mesh, bands at 34 k-points): 2 s each on 4 vCPUs (AMD EPYC), summing to 6 s.", "Together these used 72 vCPU-seconds."]}}